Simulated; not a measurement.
{"formula": "Na4ZnFeO6", "space_group": "C2", "property": "electric field gradients and quadrupole couplings", "method": {"name": "r²SCAN+U (U = 2.5 eV on Fe)", "program": "dft", "known_error": "In our tests on 74 crystals, none a known magnet or with a U, 83 quadrupole couplings lay typically 10% from the measured ones, but small ones can be far off, and in four salts with nearly degenerate d orbitals Fe's Mössbauer splittings were mostly 1.6 to 3 times too large."}, "notes": ["The gradients are for atoms at rest. Vzz is the tensor's principal value of largest size. A coupling is the size of eQVzz/h, for the isotope's tabulated quadrupole moment Q (Stone, IAEA, INDC(NDS)-0833, 2021). A site's number counts its element's sites in the structure's order.", "The remaining notes are on the crystal's structure and ground state.", "In our tests on oxides, the gap in r²SCAN with a U missed measured ones by 0.5 eV on average, and was about as often too wide as too narrow.", "r²SCAN+U can choose the wrong magnetic order, or give one to a crystal that really has none."], "caution": "Some of these results are doubtful; see the notes after them.", "values": {"sites": {"Na1": {"Vzz_1e21_V_per_m2": -2.47, "asymmetry": 0.61, "Vzz_axis": "at 38° to its shortest bond (to O)", "isotope": "23Na", "quadrupole_coupling_size_MHz": 6.21, "highest_NQR_line_MHz": 3.29}, "Na2": {"Vzz_1e21_V_per_m2": -1.47, "asymmetry": 0.15, "Vzz_axis": "at 43° to its shortest bond (to O)", "isotope": "23Na", "quadrupole_coupling_size_MHz": 3.69, "highest_NQR_line_MHz": 1.85}, "Na3": {"Vzz_1e21_V_per_m2": -2.39, "asymmetry": 0.19, "Vzz_axis": "at 14° to its shortest bond (to O)", "isotope": "23Na", "quadrupole_coupling_size_MHz": 6.02, "highest_NQR_line_MHz": 3.03}, "Na4": {"Vzz_1e21_V_per_m2": 1.44, "asymmetry": 0.5, "Vzz_axis": "at 72° to its shortest bond (to O)", "isotope": "23Na", "quadrupole_coupling_size_MHz": 3.62, "highest_NQR_line_MHz": 1.89}, "Zn": {"Vzz_1e21_V_per_m2": 2.7, "asymmetry": 0.48, "isotope": "67Zn", "quadrupole_coupling_size_MHz": 7.97, "highest_NQR_line_MHz": 2.3}, "Fe": {"Vzz_1e21_V_per_m2": 1.71, "asymmetry": 0.82}, "O1": {"Vzz_1e21_V_per_m2": -10.6, "asymmetry": 0.38, "isotope": "17O", "quadrupole_coupling_size_MHz": 6.56, "highest_NQR_line_MHz": 1.92}, "O2": {"Vzz_1e21_V_per_m2": -11.4, "asymmetry": 0.5, "isotope": "17O", "quadrupole_coupling_size_MHz": 7.05, "highest_NQR_line_MHz": 2.02}, "O3": {"Vzz_1e21_V_per_m2": 11.9, "asymmetry": 0.07, "isotope": "17O", "quadrupole_coupling_size_MHz": 7.39, "highest_NQR_line_MHz": 2.22}}}, "structure": {"cell": {"a": 5.383, "b": 9.113, "c": 5.616, "beta": 110.14}, "sites": [["Na", "2a", 0, 0, 0], ["Na", "2a", 0, 0.318, 0], ["Na", "2a", 0, 0.659, 0], ["Na", "2b", 0, 0.1576, 0.5], ["Zn", "2b", 0, 0.8231, 0.5], ["Fe", "2b", 0, 0.4856, 0.5], ["O", "4c", 0.1909, 0.647, 0.7032], ["O", "4c", 0.229, 0.4746, 0.3057], ["O", "4c", 0.2278, 0.3528, 0.7118]], "relaxed_in": "r²SCAN+U (U = 2.5 eV on Fe)", "starting_structure": "a calculated one from the Open Quantum Materials Database"}, "ground_state": {"method": "r²SCAN+U", "program": "dft", "energy_above_hull_meV_per_atom": 52, "magnetic_order": "antiferromagnetic"}, "notes_on_the_results": {"notes": ["The gradients are those of the magnetic state, whose order, uneven filling of the orbitals or slight distortion can give a site a gradient or an asymmetry that the structure's symmetry forbids. Where it makes a site's atoms differ, the largest is given. Vzz runs from −10.6 to −8.7 at O1, from −11.4 to +10.9 at O2 and from +10.0 to +11.9 at O3. An NQR line leaves out the hyperfine field of that order, which would split it.", "Where the asymmetry is near 1, Vzz's sign and axis say little.", "The remaining notes are on the crystal's structure and ground state.", "In its magnetic order, a distortion strains the crystal by up to 0.4% and shifts atoms by up to 0.02 Å, which is averaged out in the structure that is given.", "The electrons with a U may settle in several states, and this is the lowest that a search found in this cell."]}, "run_times": {"this_property": ["r²SCAN+U single point with electric field gradients (24 atoms, 144 k-points, spin-polarised): 77 s on 16 vCPUs (Intel Xeon)."]}}